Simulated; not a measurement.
{"formula": "Sc5Sn4", "space_group": "P6_3/mcm", "property": "Mössbauer parameters", "of": {"nucleus": "119Sn"}, "method": {"name": "r²SCAN", "program": "dft", "known_error": "In our tests its isomer shifts missed 27 measured ones by 0.12 mm/s on average, and its splittings were typically a quarter off, and too large for tin(II)."}, "notes": ["The parameters are for atoms at rest. Velocities are for the γ ray of 23.87 keV. The splitting has the sign of eQVzz, for the excited level's tabulated quadrupole moment Q of −132 mb (Stone, IAEA, INDC(NDS)-0833, 2021). A site's number counts its element's sites in the structure's order.", "The hyperfine field rests on the calculated magnetic order, leaves out its orbital and dipolar parts, and isn't given as a value. At Sb in Pd₂MnSb it was 15% too large (Phys. Rev. C 13, OSTI 7362589).", "The isomer shift is against CaSnO₃ or SnO₂, from the density at the nucleus by a straight line that is fitted to the measured shifts of 27 sites. How well it ranks similar crystals hasn't been tested.", "Spin–orbit coupling is left out, which can move the gradients at and beside Sn. In our tests it moved some heavy elements' by next to nothing, and Bi's in Bi₂Se₃ by over half.", "The gradients are those of the magnetic state, whose order, uneven filling of the orbitals or slight distortion can give a site a gradient or an asymmetry that the structure's symmetry forbids."], "caution": "The crystal's structure or ground state is in some doubt; see the notes after the results.", "values": {"sites": {"Sn1": {"isomer_shift_mm_per_s": 2.08, "quadrupole_splitting_mm_per_s": -1.48, "Vzz_1e21_V_per_m2": 17.9, "asymmetry": 0, "Vzz_axis": "along c (towards a neighbouring Sn)", "contact_hyperfine_field_T": null}, "Sn2": {"isomer_shift_mm_per_s": 1.83, "quadrupole_splitting_mm_per_s": -0.77, "Vzz_1e21_V_per_m2": 8.91, "asymmetry": 0.54, "Vzz_axis": "along c", "contact_hyperfine_field_T": null}}, "mean_isomer_shift_mm_per_s": 1.89}, "structure": {"cell": {"a": 8.816, "c": 6.163}, "sites": [["Sc", "4d", "1/3", "2/3", 0], ["Sc", "6g", 0.2715, 0, 0.25], ["Sn", "2b", 0, 0, 0], ["Sn", "6g", 0.6106, 0, 0.25]], "relaxed_in": "r²SCAN", "starting_structure": "a calculated one from the Open Quantum Materials Database"}, "ground_state": {"method": "r²SCAN", "program": "dft", "energy_above_hull_meV_per_atom": 42, "magnetic_order": "antiferromagnetic"}, "notes_on_the_results": {"notes": ["At Sn1 the calculation gives a contact hyperfine field of zero.", "At Sn2 the calculation gives a contact hyperfine field of zero.", "By Löwdin's projections, Sn1's valence shell holds 1.42 s and 3.07 p electrons, of which the p orbital along the axis of Vzz holds 0.86 electrons, and the two across it 1.10 each on average; Sn2's valence shell holds 1.46 s and 3.35 p electrons, of which the p orbital along the axis of Vzz holds 1.05 electrons, and the two across it 1.15 each on average. These counts move charge from anions to cations, so they compare only between sites with like neighbours, and to about 0.03 electron. In our tests such counts followed large changes of a gradient, but not always those of about 10%. In a few test crystals an s electron was worth about +3.6 mm/s of shift, and a p electron −0.4.", "The remaining notes are on the crystal's structure and ground state.", "Another structure of this formula, one built by analogy with a form of Y₅Sn₄, in space group Pnma, lies 39 meV per atom below the crystal.", "DFT often gives a metal weak moments that the real one lacks, so this one's may not be real."]}, "run_times": {"this_property": ["r²SCAN single point with electric field gradients, 2 runs (18 atoms, spin-polarised): 2.6 min (288 k-points) and 4.4 min (704 k-points) on 16 vCPUs (Intel Xeon).", "r²SCAN single point (18 atoms, 288 k-points, spin-polarised): 3.4 min on 16 vCPUs (Intel Xeon).", "Together these used 2.8 vCPU-hours."]}}